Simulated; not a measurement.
{"formula": "Sr2AlNbO6", "space_group": "Fm-3m", "property": "point defect", "of": {"defect": "Sr on Nb's site"}, "method": {"name": "r²SCAN supercell at one k-point, searched from several starting structures in PBEsol, corrected for its size, and set against HSE06's band edges", "program": "VASP 6.6.1, with our DFT code for the band edges and the permittivity, and pydefect 0.10.1 for the correction"}, "notes": ["This Sr has no valence electron left to give once the defect's charge is −3, so at −1 the further holes are on the host's atoms. Only the nearest neighbours are listed, so longer bonds may be left out.", "The remaining notes are on the crystal's structure and ground state.", "In a wide-gap oxide of Ti, V, Nb, Ta, Mo or W, the gap in r²SCAN is typically 0 to 15% below the measured edge of absorption, by our tests."], "caution": "Some of these results are doubtful; see the notes after them.", "values": {"stable_charges": null, "transition_levels": null}, "structure": {"cell": {"a": 7.788}, "sites": [["Sr", "8c", 0.25, 0.25, 0.25], ["Al", "4a", 0, 0, 0], ["Nb", "4b", 0.5, 0.5, 0.5], ["O", "24e", 0.2455, 0, 0]], "relaxed_in": "r²SCAN", "starting_structure": "a calculated one from the Materials Cloud three-dimensional crystals database, as copied in the data set Massive Atomic Diversity"}, "ground_state": {"method": "r²SCAN", "program": "our DFT code", "energy_above_hull_meV_per_atom": 0, "magnetic_order": "none"}, "notes_on_the_results": {"notes": ["Charges from +1 to −3 were calculated, in a supercell of 60 atoms whose images lie 9.5 Å apart. There, at one mean-value k-point, away from Γ, VASP relaxed 19 defect structures with PBEsol, and then, with r²SCAN, the best at each charge that the defect held. A relaxation stops, often at its first step in the second functional, once it is predicted to gain under 4 meV more in the first or 8 meV in the second, and that gain is counted. One that runs out of steps may have up to 50 meV left. The size correction (after Kumagai and Oba) uses a static permittivity of 26.", "The band edges are HSE06's, by our DFT code, 4.5 eV apart. Aligned by the mean electrostatic potential, HSE06's valence-band top lies 0.76 eV below r²SCAN's, and its conduction-band bottom 0.31 eV above r²SCAN's, whose gap is 3.44 eV with the supercell's settings. Unless it is said below, a deep level stays put while those edges move, so its depth changes by that edge's shift.", "The defect's levels aren't settled, since at a charge of +1 a run didn't finish or didn't settle.", "The study goes on without counting those runs of the defect, so none of the numbers below is settled. As the Fermi level rises through the gap, the defect's charge goes from 0 to −1, then −2, then −3. (0/−1) isn't settled: at a charge of 0, its hole might trap itself in so polar a crystal, and no distortion that would trap it was calculated. (−1/−2) isn't settled: it comes out 0.59 eV above the valence-band top and 3.92 eV below the conduction-band bottom, but would move towards the trapped hole's level by as much as that one is too deep. The crossing (−1/−3) doesn't depend on that, and lies 1.07 eV above the valence-band top. (−2/−3) lies 1.55 eV above the valence-band top and 2.97 eV below the conduction-band bottom: its hole traps itself on a pair of O that were 2.59 Å apart. That comes from the closed shell's own orbital, counted from the band edge, which avoids the self-interaction that spreads such a carrier. This level moves with that edge, so HSE06's shift is no part of its depth. It isn't known whether the defect can turn positive.", "At a charge of −3, it has 6 O at 2.25 Å, where Nb had 6 O at 1.98 Å. At a charge of −1, it has 6 O at 2.20 to 2.36 Å, where Nb had 6 O at 1.98 Å, and lies 0.3 Å off the site, and one O atom has moved 1.9 Å off its site, and two O have formed a bond of 1.51 Å. At a charge of −2 the defect has the trapped hole. It is shared by two O, which close from 2.59 to 2.24 Å and hold 55% and 25% of its orbital.", "Formation energy, not settled: 2.71 eV with the Fermi level in mid-gap (7.30 eV or less at the valence-band top and −4.07 eV at the conduction-band bottom), under the conditions of growth that favour the defect most, with chemical potentials, counted from the elements at 0 K, of −4.85 eV for Sr and −9.56 eV for Nb, in equilibrium with O₂ gas at 1000 K and 1 bar, solid SrO from the Materials Project and solid Sr₁₀Al₆O₁₉ from the Materials Project. Under the conditions that favour it least, it costs 7.16 eV more. Where the energy is below zero, the defect would form until it had moved the Fermi level.", "At a charge of −2 the defect can capture an electron from the conduction-band bottom, which frees 2.97 eV. Its luminescence isn't settled, since its levels aren't, so these numbers are only for information. The atoms then move, by 3.5 amu^½ Å in mass-weighted distance, and give 1.28 eV to phonons, so the emission peaks at 1.69 eV. Of that relaxation, 0.40 eV is the correction for the cell's size, mostly for the ions' polarisation beyond it. The motion and its forces are only those within the cell. By the forces that set off that motion, the phonons' mean energy is 62 meV, and so the Huang–Rhys factor is 21. That makes the band 0.66 eV wide at half its height in the cold, and 0.73 eV at 300 K. The two states' parabolas cross 0.55 eV up, which is the classical barrier to capture without light. Any error in HSE06's gap passes into these energies.", "At a charge of +1 at least one starting structure didn't settle, or rearranged the whole cell, and is left out.", "These further numbers aren't settled. A state at a charge of 0 isn't counted, since this method can't put a further, loosely held hole on the same footing as the trapped first one. If it is counted, then by r²SCAN's own states, at +1, 0, −1, −2 and −3, without the trapped one, (0/−1) lies 0.15 eV above the valence-band top. A carrier in a wide orbital is counted from its band edge there, and moves with it from r²SCAN to HSE06. The energy of so spread a hole depends on the cell. At its one k-point, the perfect crystal's highest filled level lies 0.15 eV below the valence-band top."], "on_the_method": {"known_error": "This sort of defect wasn't checked systematically, but donors' levels deeper than 0.1 eV were 0.4 eV from measured ones on average, and anion vacancies' 0.6 eV; formation energies were 0.5 eV off for Schottky and Frenkel pairs, nearly all in halides, and a like calculation of neutral oxygen vacancies was 0.8 eV off."}}, "run_times": {"this_property": ["Our DFT code, r²SCAN single point (10 atoms, 4×4×4 k-mesh): 4 s on 4 vCPUs (Intel Xeon 6975P-C).", "Our DFT code, HSE06 single point (10 atoms, 4×4×4 k-mesh): 8 s on 16 vCPUs (Intel Xeon).", "Our DFT code, r²SCAN single point with band energies (10 atoms, 6×6×6 k-mesh, bands at 4 k-points): 6 s on 4 vCPUs (Intel Xeon 6975P-C).", "Our DFT code, r²SCAN DFPT Γ-point phonons, permittivity and Born charges with their ground state (10 atoms, 4×4×4 k-mesh, further k-points of its own for the field's response): 24 s on 4 vCPUs (AMD EPYC).", "pydefect, finite-size charge corrections, 27 runs: 1 to 4 s each on 4 vCPUs (AMD EPYC), summing to 60 s.", "Its runs, timed or not, include those on the perfect crystal, and any on an element, but not those behind its hull of competing phases."]}}